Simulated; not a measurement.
{"formula": "W6B4C", "space_group": "Pbam", "property": "optical response and colour of a metal", "method": {"name": "r²SCAN", "program": "dft", "known_error": "In our tests on 21 metals, its reflectance near 633 nm missed the measured one by 4 percentage points in the median, but by 19 to 28 in copper, TiN and AuAl₂, and in an earlier test by 38 in VN."}, "notes": ["The spectrum is that of independent particles, without local fields or spin–orbit coupling. The free electrons' damping isn't calculated, but taken as 0.1 eV. The transitions between bands are smeared by 0.1 eV, and their lifetimes, which would smooth peaks and dips, are left out.", "A reflectance is a flat surface's at normal incidence, and the colour is that of its mirror reflection in daylight. They and ε are means over polarisations. The film is free-standing and has that mean ε, and the sunlight is AM1.5G. The sphere is far smaller than the wavelength, and a value for a range is a mean over photon energy.", "The lowest plasmon is taken as the first energy at which ε₁ rises through zero with an ε₂ under 2, or under 5 if that zero is sharp."], "values": {"unscreened_plasma_energy_of_free_electrons_eV": 3.33, "least_unscreened_plasma_energy_over_polarisations_eV": 2.4, "polarisation_of_plasmon_and_onset": "along c", "lowest_plasmon_eV": null, "interband_onset_eV": null, "reflectance_percent": {"450 nm": 57, "550 nm": 60, "633 nm": 62, "650 nm": 62}, "permittivity_at_633_nm": {"ε1": 1.8, "ε2": 36}, "interband_ε2": {"0.5 eV": 80, "0.75 eV": 54, "1 eV": 47, "1.25 eV": 43, "1.5 eV": 42, "2 eV": 35, "3 eV": 19, "5 eV": 12}, "colour_CIELAB": {"L*": 82, "a*": 0, "b*": 3, "C*": 3}, "sunlight_absorbed_by_an_opaque_piece_percent": 38, "daylight_through_a_10_nm_film_percent": 14, "width_of_hyperbolic_range_eV": 0.0, "absorption_of_a_small_sphere_in_water_um2_per_um3": {"400 to 700 nm": 10, "700 to 1350 nm": 3.0}, "mean_interband_ε2_from_800_to_2500_nm": 50}, "structure": {"cell": {"a": 6.374, "b": 12.279, "c": 3.076}, "sites": [["W", "4g", 0.1387, 0.276, 0], ["W", "4g", 0.1887, 0.5515, 0], ["W", "4h", 0.0584, 0.8857, 0.5], ["B", "4h", 0.0741, 0.416, 0.5], ["B", "4h", 0.1362, 0.6899, 0.5], ["C", "2a", 0, 0, 0]], "relaxed_in": "r²SCAN", "starting_structure": "a calculated one from the Open Quantum Materials Database"}, "ground_state": {"method": "r²SCAN", "program": "dft", "energy_above_hull_meV_per_atom": 63, "magnetic_order": "none"}, "notes_on_the_results": {"notes": ["The free electrons' plasma energy is 3.33 eV (2.8 along a, 2.4 along b and 4.5 along c). The plasmon is given for light polarised along c, where the crystal conducts best. That polarisation's ε₁ first rises through zero at 1.10 eV, but with an ε₂ of 47 that is too damped to count as a plasmon. That polarisation has no plasmon up to 24 eV.", "For light polarised along c, the ε₂ of the transitions between bands is already over 1 at 0.3 eV, the lowest energy that is looked at, so no onset is given.", "At 633 nm, by axis, ε is 9.8 + 41i along a, −1.1 + 38i along b and −3.4 + 29i along c. Depending on the polarisation, it reflects 62% along a, 64% along b and 61% along c, a contrast of 2 points by the unrounded values.", "The absorption of a small sphere of it in water has no strong, clear peak between 0.5 and 5 eV, but rises to 37 μm² per μm³ by 5 eV. The sphere's plasmon needs ε₁ near −3.5 and a small ε₂.", "From 5.43 eV to 6.96 eV, ε₁ is negative for one polarisation and positive for another, and that is the widest of several such stretches. But to count as hyperbolic it has to be larger in size than ε₂ in both, and no such range is 0.05 eV wide. Within that stretch it comes nearest at 6.80 eV, where ε is −1.1 + 11i along a, 0.74 + 11i along b and −0.61 + 9.6i along c."]}, "run_times": {"this_property": ["r²SCAN single point with independent-particle optics (22 atoms, 252 k-points, 126-point k-mesh for the optics, 244 bands, k·p interpolation between the k-points): 60 s on 16 vCPUs (AMD EPYC)."]}}